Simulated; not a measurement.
{"formula": "YRuO4", "space_group": "P2_1/c", "property": "phonon spectrum", "method": {"name": "harmonic phonons by finite displacements in r²SCAN", "program": "Our DFT code for the forces and phonopy 4.13 for the interpolation, with our own scripts for the force constants and sums", "known_error": "In our tests of r²SCAN, 11 of 136 crystals with a measured structure had an imaginary mode, and in 7 crystals whose lowest mode was at 20i to 73i cm⁻¹, VASP's lay within 9 cm⁻¹ of it."}, "notes": ["The force constants are from frozen waves at 8 distinct wavevectors, on a superlattice that is at least 10 Å across.", "The LO–TO splitting is from Born charges and ε∞ found by perturbation theory in our DFT code with PBEsol+U, on the crystal as relaxed in PBEsol+U, with a U of 3.5 eV on Ru, so the longitudinal modes and the highest frequency are less sure than the rest.", "The optical frequencies at Γ are without the shift of the longitudinal modes.", "The zone's boundary is listed only where a wave doubles the cell.", "The dispersion's lines are in the reciprocal axes of the conventional cell, and run from Γ up to the wave that doubles the primitive cell. A point with * is interpolated, which is least sure for the lowest branches, and can make a real mode imaginary. At ζ = 0 the longitudinal modes have their shift for that direction.", "A negative frequency is an imaginary one.", "Wavevectors q are in the reciprocal axes of the conventional cell.", "The remaining notes are on the crystal's structure and ground state.", "r²SCAN can choose the wrong magnetic order, or give one to a crystal that really has none."], "caution": "Some of these results are doubtful; see the notes after them.", "values": {"has_imaginary_modes": true, "most_imaginary_frequency_cm-1": -20, "most_imaginary_at": "q = (1/2, 0, 0)", "highest_frequency_cm-1": 767, "optical_frequencies_at_gamma_cm-1": [70, 93, 112, 113, 115, 126, 150, 155, 157, 163, 166, 177, 181, 182, 183, 196, 196, 220, 225, 240, 243, 245, 251, 260, 277, 283, 285, 296, 309, 312, 315, 320, 325, 337, 346, 347, 356, 361, 370, 381, 398, 404, 415, 418, 423, 427, 433, 443, 461, 466, 481, 491, 498, 504, 535, 558, 566, 575, 577, 596, 607, 623, 636, 652, 669, 707, 728, 755, 759], "highest_longitudinal_frequency_at_gamma_cm-1": 767, "frequencies_at_zone_boundary_cm-1": {"q = (1/2, 0, 0)": [-20, 67, 74, 74, 105, 117, 129, 131, 133, 150, 153, 158, 162, 167, 168, 177, 177, 189, 191, 205, 225, 225, 238, 244, 250, 257, 268, 275, 286, 288, 294, 298, 300, 316, 318, 320, 342, 351, 355, 363, 368, 368, 374, 385, 407, 415, 426, 426, 436, 450, 459, 466, 472, 475, 489, 511, 538, 552, 558, 561, 586, 586, 607, 608, 634, 636, 661, 701, 722, 730, 753, 761], "q = (0, 0, 1/2)": [64, 64, 90, 90, 95, 95, 116, 116, 137, 137, 157, 157, 173, 173, 186, 186, 196, 196, 201, 201, 216, 216, 231, 231, 259, 259, 263, 263, 291, 291, 298, 298, 312, 312, 329, 329, 339, 339, 355, 355, 371, 371, 397, 397, 411, 411, 427, 427, 432, 432, 460, 460, 471, 471, 502, 502, 531, 531, 557, 557, 602, 602, 617, 617, 650, 650, 678, 678, 733, 733, 749, 749], "q = (1/2, 0, 1/2)": [64, 64, 100, 100, 106, 106, 124, 124, 147, 147, 149, 149, 170, 170, 183, 183, 198, 198, 204, 204, 223, 223, 233, 233, 254, 254, 268, 268, 288, 288, 300, 300, 316, 316, 325, 325, 335, 335, 359, 359, 366, 366, 395, 395, 407, 407, 424, 424, 436, 436, 470, 470, 480, 480, 498, 498, 537, 537, 557, 557, 613, 613, 616, 616, 640, 640, 684, 684, 730, 730, 749, 749], "q = (0, 1/2, 0)": [78, 78, 97, 97, 117, 117, 127, 127, 140, 140, 141, 141, 158, 158, 176, 176, 186, 186, 194, 194, 220, 220, 247, 247, 252, 252, 262, 262, 284, 284, 299, 299, 316, 316, 332, 332, 349, 349, 356, 356, 377, 377, 386, 386, 420, 420, 423, 423, 442, 442, 463, 463, 490, 490, 514, 514, 523, 523, 542, 542, 563, 563, 622, 622, 631, 631, 684, 684, 712, 712, 760, 760], "q = (1/2, 1/2, 1/2)": [85, 85, 97, 97, 123, 123, 135, 135, 148, 148, 157, 157, 172, 172, 176, 176, 203, 203, 209, 209, 225, 225, 231, 231, 257, 257, 267, 267, 295, 295, 296, 296, 318, 318, 333, 333, 348, 348, 351, 351, 373, 373, 389, 389, 414, 414, 422, 422, 439, 439, 464, 464, 478, 478, 485, 485, 545, 545, 547, 547, 594, 594, 610, 610, 651, 651, 672, 672, 741, 741, 742, 742], "q = (0, 1/2, 1/2)": [86, 86, 90, 90, 117, 117, 135, 135, 140, 140, 148, 148, 173, 173, 174, 174, 204, 204, 204, 204, 224, 224, 232, 232, 248, 248, 276, 276, 281, 281, 308, 308, 315, 315, 332, 332, 346, 346, 353, 353, 372, 372, 403, 403, 410, 410, 425, 425, 446, 446, 458, 458, 498, 498, 503, 503, 530, 530, 536, 536, 596, 596, 612, 612, 658, 658, 660, 660, 739, 739, 742, 742], "q = (1/2, 1/2, 0)": [88, 88, 98, 98, 118, 118, 133, 133, 135, 135, 143, 143, 164, 164, 176, 176, 186, 186, 202, 202, 225, 225, 248, 248, 261, 261, 263, 263, 288, 288, 294, 294, 310, 310, 324, 324, 353, 353, 363, 363, 372, 372, 387, 387, 413, 413, 425, 425, 436, 436, 457, 457, 475, 475, 493, 493, 535, 535, 563, 563, 569, 569, 608, 608, 629, 629, 691, 691, 709, 709, 762, 762]}, "dispersion_cm-1": {"(ζ, 0, 0)": {"ζ = 0": [0, 0, 0, 70, 93, 113, 115, 126, 131, 150, 155, 163, 166, 168, 181, 182, 183, 192, 196, 196, 220, 225, 240, 243, 245, 251, 260, 277, 283, 285, 296, 309, 313, 315, 322, 325, 337, 346, 347, 356, 361, 370, 381, 398, 405, 415, 418, 427, 433, 443, 461, 466, 472, 481, 498, 503, 535, 557, 565, 575, 575, 596, 603, 607, 623, 636, 652, 703, 713, 728, 755, 759], "ζ = 1/4*": [-19, 36, 68, 74, 99, 99, 123, 127, 141, 148, 152, 161, 165, 167, 174, 180, 185, 189, 191, 201, 222, 225, 239, 245, 250, 254, 260, 276, 285, 286, 293, 306, 306, 314, 316, 332, 337, 348, 352, 357, 361, 372, 379, 390, 407, 414, 422, 430, 433, 446, 460, 466, 473, 473, 497, 509, 537, 550, 565, 566, 581, 591, 600, 617, 626, 635, 658, 702, 717, 729, 754, 760], "ζ = 3/8*": [-20, 53, 74, 86, 95, 109, 128, 131, 137, 144, 156, 162, 162, 167, 170, 178, 179, 189, 190, 204, 224, 225, 238, 245, 250, 256, 265, 275, 286, 288, 292, 302, 302, 315, 316, 326, 341, 351, 355, 359, 364, 371, 376, 386, 407, 414, 424, 428, 435, 449, 459, 466, 471, 474, 492, 511, 538, 550, 560, 563, 584, 588, 604, 613, 633, 634, 660, 701, 720, 730, 753, 760], "ζ = 1/2": [-20, 67, 74, 74, 105, 117, 129, 131, 133, 150, 153, 158, 162, 167, 168, 177, 177, 189, 191, 205, 225, 225, 238, 244, 250, 257, 268, 275, 286, 288, 294, 298, 300, 316, 318, 320, 342, 351, 355, 363, 368, 368, 374, 385, 407, 415, 426, 426, 436, 450, 459, 466, 472, 475, 489, 511, 538, 552, 558, 561, 586, 586, 607, 608, 634, 636, 661, 701, 722, 730, 753, 761]}, "(0, ζ, 0)": {"ζ = 0": [0, 0, 0, 70, 93, 112, 113, 115, 126, 150, 155, 157, 163, 172, 177, 182, 183, 188, 196, 196, 220, 225, 240, 243, 245, 251, 260, 277, 285, 296, 309, 310, 312, 316, 320, 325, 341, 346, 347, 356, 370, 379, 381, 398, 404, 418, 423, 427, 429, 443, 461, 466, 470, 491, 498, 504, 525, 535, 557, 566, 575, 577, 607, 623, 633, 652, 669, 680, 707, 728, 755, 767], "ζ = 1/4*": [37, 62, 87, 89, 104, 118, 119, 128, 131, 148, 150, 154, 159, 159, 169, 169, 183, 188, 192, 199, 218, 224, 234, 235, 247, 262, 267, 274, 289, 294, 297, 304, 310, 322, 329, 333, 341, 346, 350, 357, 371, 378, 379, 399, 412, 421, 423, 426, 428, 453, 458, 460, 482, 488, 503, 513, 521, 533, 547, 556, 566, 572, 613, 625, 633, 637, 679, 683, 711, 720, 759, 763], "ζ = 1/2": [78, 78, 97, 97, 117, 117, 127, 127, 140, 140, 141, 141, 158, 158, 176, 176, 186, 186, 194, 194, 220, 220, 247, 247, 252, 252, 262, 262, 284, 284, 299, 299, 316, 316, 332, 332, 349, 349, 356, 356, 377, 377, 386, 386, 420, 420, 423, 423, 442, 442, 463, 463, 490, 490, 514, 514, 523, 523, 542, 542, 563, 563, 622, 622, 631, 631, 684, 684, 712, 712, 760, 760]}, "(0, 0, ζ)": {"ζ = 0": [0, 0, 0, 70, 93, 112, 113, 115, 126, 150, 155, 160, 163, 166, 178, 181, 182, 183, 196, 196, 223, 225, 241, 243, 245, 251, 260, 283, 285, 296, 302, 309, 315, 316, 325, 328, 337, 346, 356, 361, 370, 381, 385, 398, 414, 415, 418, 427, 433, 435, 443, 461, 466, 481, 498, 499, 530, 535, 557, 565, 575, 596, 607, 623, 636, 652, 666, 695, 716, 728, 755, 759], "ζ = 1/4*": [37, 47, 71, 84, 91, 102, 116, 120, 130, 132, 149, 167, 170, 173, 178, 186, 187, 193, 194, 195, 216, 226, 237, 242, 246, 255, 261, 274, 287, 291, 305, 308, 316, 319, 321, 325, 331, 345, 353, 361, 374, 382, 386, 398, 410, 416, 420, 426, 430, 436, 456, 460, 464, 478, 500, 501, 528, 544, 546, 564, 585, 599, 608, 627, 639, 661, 661, 691, 718, 736, 749, 758], "ζ = 1/2": [64, 64, 90, 90, 95, 95, 116, 116, 137, 137, 157, 157, 173, 173, 186, 186, 196, 196, 201, 201, 216, 216, 231, 231, 259, 259, 263, 263, 291, 291, 298, 298, 312, 312, 329, 329, 339, 339, 355, 355, 371, 371, 397, 397, 411, 411, 427, 427, 432, 432, 460, 460, 471, 471, 502, 502, 531, 531, 557, 557, 602, 602, 617, 617, 650, 650, 678, 678, 733, 733, 749, 749]}}, "density_of_states": {"bin_width_cm-1": 40, "percent_of_modes": [0, 2, 6, 9, 9, 6, 7, 8, 8, 6, 7, 5, 4, 5, 3, 5, 3, 2, 4, 1], "percent_imaginary": "<0.1"}, "mean_frequency_cm-1": null, "zero_point_energy_meV_per_atom": null, "vibrational_entropy_J_per_K_mol_atoms": null, "isochoric_heat_capacity_J_per_K_mol_atoms": null}, "structure": {"cell": {"a": 7.444, "b": 5.297, "c": 7.377, "beta": 99.27}, "sites": [["Y", "4e", 0.1546, 0.218, 0.3945], ["Ru", "4e", 0.3365, 0.7286, 0.1975], ["O", "4e", 0.1113, 0.5184, 0.1746], ["O", "4e", 0.1833, 0.0046, 0.1221], ["O", "4e", 0.3309, 0.6351, 0.9436], ["O", "4e", 0.4373, 0.0997, 0.8017]], "relaxed_in": "r²SCAN", "starting_structure": "a calculated one from the Alexandria database"}, "ground_state": {"method": "r²SCAN", "program": "our DFT code", "energy_above_hull_meV_per_atom": 0, "magnetic_order": "antiferromagnetic"}, "notes_on_the_results": {"notes": ["There are imaginary modes at 1 of the 8 wavevectors that were calculated. The lowest calculated mode is 20i cm⁻¹ at q = (1/2, 0, 0). It has 39% of its kinetic energy on Y, 37% on Ru and 24% on O, and moves the atoms mostly along b. O moves furthest. So the crystal would probably distort at 0 K, unless zero-point motion prevents it. Heat can make such a structure stable, which harmonic phonons can't show.", "The sums over the modes don't count as values, since they need every mode to be real. With every imaginary mode taken as a real one of the same size, the sums over the zone give a mean frequency of 359 cm⁻¹, a zero-point energy of 66.7 meV per atom, and at 298 K an entropy of 18.8 and a heat capacity of 19.1 J/(K·mol of atoms).", "The forces are those of its calculated antiferromagnetic order at 0 K.", "The remaining notes are on the crystal's structure and ground state.", "Without a U, the gap in r²SCAN of a compound with moments on an open d shell can be several times too narrow.", "The ground state leaves out spin–orbit coupling, which is strong on Ru, and can change or remove the moments, and with them the order and any gap."]}, "run_times": {"this_property": ["Our DFT code, r²SCAN single point, 163 runs (spin-polarised): from 71 s (48 atoms, 96 k-points) to 5.1 min (96 atoms, 48 k-points) on 16 vCPUs (AMD EPYC), summing to 8.5 h.", "Our DFT code, PBEsol+U single point, 2 runs (48 atoms, spin-polarised): 16 s (18 k-points) and 56 s (64 k-points) on 16 vCPUs (AMD EPYC).", "Our DFT code, PBEsol+U relaxation (48 atoms, 36 k-points, spin-polarised, 6 steps): 49 s on 16 vCPUs (AMD EPYC).", "Our DFT code, PBEsol+U single point with band energies, 2 runs (48 atoms, 64 k-points, spin-polarised): 35 s (bands at 20 k-points) and 1.8 min (bands at 100 k-points) on 16 vCPUs (AMD EPYC).", "Our DFT code, PBEsol+U DFPT permittivity and Born charges with their ground state (48 atoms, 48 k-points, 192-point k-mesh for the field's response in a reduced basis, spin-polarised): 25 min on 32 vCPUs (AMD EPYC).", "phonopy, phonon spectrum and thermal properties from given force constants (24 atoms): 21 s on 4 vCPUs (Intel Xeon).", "phonopy, phonon density of states from given force constants (24 atoms): 6 s on 4 vCPUs (Intel Xeon).", "phonopy, phonon dispersion from given force constants (24 atoms): 2 s on 4 vCPUs (AMD EPYC).", "Together these used 151 vCPU-hours."]}}